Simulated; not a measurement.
{"formula": "SrPdGa3", "space_group": "Cmcm", "property": "Seebeck coefficient against doping and temperature", "of": {"carriers": "electrons"}, "method": {"name": "Boltzmann equation at a constant relaxation time, on r²SCAN's bands with spin–orbit coupling", "program": "The DFT code and BoltzTraP2 26.3.1", "known_error": "In our tests on six undoped semimetals at 300 K, it had the wrong sign in four, and missed the measured coefficients by 9 to 177 μV/K. In later tests with the DFT code on ScAs and WSi₂, whose bands overlap by over 1 eV, it had the right signs, and missed their small coefficients by up to 7 μV/K. Our only test on a doped crystal whose bands overlap by over 0.1 eV in r²SCAN was Cu₃SbSe₄, which is really a semiconductor, and there it missed measured coefficients by up to 340 μV/K."}, "notes": ["Each mass is that of one parabolic band with as many electrons and the same conductivity or Seebeck coefficient. Those are of the electrons alone, and count the undoped crystal's own among them.", "The values without an axis are for grains of all orientations side by side.", "While one sign of carrier conducts, the coefficient depends on how the relaxation time changes with energy, and not on its length. The second set of values has scattering in proportion to the density of states, which in doped crystals missed measurements by more, nearly always falling short, and sometimes had the wrong sign. Among undoped semimetals it had the measured sign in CoSi, NbP, NbAs, TaAs and ScAs, but on r²SCAN's bands not in Fe₂VAl.", "Doping only moves the Fermi level in the static crystal's bands, which is crude at 10²¹ per cm³. Phonon drag and polarons are left out, and whether the crystal can be so doped or so heated isn't calculated."], "caution": "Some of these results are doubtful; see the notes after them.", "values": {"seebeck_coefficient_microvolt_per_K": null}, "structure": {"cell": {"a": 6.431, "b": 10.451, "c": 5.991}, "sites": [["Sr", "4c", 0, 0.2351, 0.25], ["Pd", "4c", 0, 0.9011, 0.25], ["Ga", "4c", 0, 0.6599, 0.25], ["Ga", "8e", 0.2804, 0, 0]], "relaxed_in": "r²SCAN", "starting_structure": "a calculated one from the Materials Project"}, "ground_state": {"method": "r²SCAN", "program": "dft", "energy_above_hull_meV_per_atom": 0, "magnetic_order": "none"}, "notes_on_the_results": {"notes": ["The interpolation misses further points by about 23 meV, which is more than our check allows. So the figures are only a guide, and aren't counted as this crystal's values.", "The undoped crystal's own electrons and holes change the coefficient by 10 μV/K or more up to 10²¹ per cm³ at 300 K, up to 10²¹ at 600 K and up to 10²¹ at 900 K, and the second set's often at heavier doping and lower temperature too. Those values hang on the overlap, and on giving electrons and holes the same relaxation time.", "The bands have an overlap of 1.91 eV, against an overlap of 1.93 eV without spin–orbit coupling. A narrow gap or an overlap can change much with the method, and these results with it.", "Within 0.3 eV of their bottom, the conduction bands have minima at the zone-boundary point k = (0, 0, 0.5) (one valley) and at a point near k = (0.1, 0.1, 0) (4 valleys, 0.01 eV higher). Here k is in the reciprocal axes of the conventional cell. Valleys with a barrier of under 15 meV between them count as one.", "BoltzTraP2 interpolated the bands from 789 k-points that symmetry leaves distinct, and misses further points in and around the overlap by about 23 meV.", "If the real crystal has a gap, even HSE06 may leave it too narrow or closed, since the structure was relaxed without one, which can move the bonds that set it.", "The undoped values hang on the overlap, and the coefficient above all on the assumption that electrons and holes have the same relaxation time.", "The highest power factor is sought among the dopings of 10¹⁷ to 10²¹ per cm³ that give the coefficient the carriers' own sign, and leave the Fermi level within 0.5 eV of the overlap. At 600 and 900 K it is still rising at one of those limits. At 300, 600 and 900 K its coefficient is under 100 μV/K in size, so the carriers' own conduction of heat would leave a poor thermoelectric."]}, "run_times": {"this_property": ["r²SCAN+SOC single point with band energies, 4 runs (10 atoms, 256 k-points): from 29 s (bands at 45 k-points) to 92 s (bands at 263 k-points) on 16 vCPUs (AMD EPYC), summing to 4.5 min.", "BoltzTraP2, band interpolation and Boltzmann transport (10 atoms, 10 bands, 789 irreducible k-points): 20 s on 4 vCPUs (Intel Xeon).", "BoltzTraP2, band interpolation and search for valleys (10 atoms, 10 bands, 789 irreducible k-points): 15 s on 4 vCPUs (Intel Xeon).", "Together these used 75 vCPU-minutes."]}}